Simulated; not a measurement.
{"formula": "LiCrF4", "space_group": "I4_1md", "property": "magnetic ground state among collinear orders", "method": {"name": "r²SCAN+U (U = 1 eV on Cr)", "program": "dft", "known_error": "On oxides and halides with a U in our tests, it told rightly whether a magnet has a net moment or is an antiferromagnet in 158 of 184, missed measured ordered moments by 0.3 μB on average, and gave an order to 10 of 11 that really have none. Its competing phases and elements may have used any of our builds. Put on one zero, their energies agreed within 0.13 meV per atom in nine of ten, but about one magnetic run in fifty ended in another state."}, "notes": ["The moments are spins alone, and a site's is that within a sphere whose radius is about 0.4 of its atom's shortest bond.", "In our tests on five chlorides and bromides, the gap in r²SCAN with a U was up to 1.5 eV too narrow. We have tested no fluoride, whose gap may be several eV too narrow."], "caution": "Some of these results are doubtful; see the notes after them.", "values": {"magnetic_order": "ferromagnetic", "kind_of_order_is_decided_in_this_method": false, "net_moment_μB_per_formula_unit": 3.0, "magnetisation_T": 0.56, "site_moments_μB": {"Cr": 2.37}, "list_of_orders": [{"order": "parallel spins", "energy_meV_per_magnetic_atom": 0}, {"order": "spins opposed in 1/4 of the Cr–Cr pairs at 3.56 Å, half at 5.46 Å and 3/4 at 7.37 Å", "energy_meV_per_magnetic_atom": 0.3}, {"order": "spins opposed in half of the Cr–Cr pairs at 3.56 Å, half at 5.46 Å and half at 7.37 Å", "energy_meV_per_magnetic_atom": 0.7}, {"order": "spins opposed in half of the Cr–Cr pairs at 3.56 Å, all at 5.46 Å and half at 7.37 Å", "energy_meV_per_magnetic_atom": 0.8}, {"order": "spins opposed in all of the Cr–Cr pairs at 3.56 Å, none at 5.46 Å and all at 7.37 Å", "energy_meV_per_magnetic_atom": 1.5}]}, "structure": {"cell": {"a": 6.449, "c": 6.013}, "sites": [["Li", "4a", 0, 0, 0], ["Cr", "4a", 0, 0, 0.4756], ["F", "8b", 0, 0.1984, 0.2517], ["F", "8b", 0, 0.1992, 0.7245]], "relaxed_in": "r²SCAN+U (U = 1 eV on Cr)", "starting_structure": "a calculated one from the Alexandria database"}, "ground_state": {"method": "r²SCAN+U", "program": "dft", "energy_above_hull_meV_per_atom": 0}, "notes_on_the_results": {"notes": ["By their coarse meshes of k-points, the list's energies can be several meV off.", "The magnetic order is undecided, since the lowest states are too close to rank with confidence. One of them has opposed spins and no net moment, and the values are for another.", "This is the lowest state found from eight collinear starts. The list's distances and energies, per Cr, are from rougher runs with fewer k-points, on the structure relaxed from parallel spins. With the full k-points, and relaxed only where that promised a gain, the best other state lies 0.3 meV per Cr higher. The gap depends on the order: in r²SCAN+U and on the same k-points, another state, with opposed spins and no net moment, has a gap that is 0.11 eV wider. In the rougher runs, an opposed order at +1.5 meV per Cr has a gap in r²SCAN+U that is 0.30 eV wider than parallel spins'. The list leaves out further states, from +1.1 up."]}}